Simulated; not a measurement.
{"formula": "Sr6ScAl(BO3)6", "space_group": "R-3", "property": "Seebeck coefficient against doping and temperature", "of": {"carriers": "electrons"}, "method": {"name": "Boltzmann equation at a constant relaxation time, on HSE06's bands with spin–orbit coupling", "program": "The DFT code and BoltzTraP2 26.3.1", "known_error": "In our only tests with gaps over 1 eV in r²SCAN, on three oxides and TiCoSb, whose gaps reach 2.2 eV, it fell short of all 14 measured coefficients, typically by a third. Our tests had bands that were fitted to HSE06's levels at fewer k-points."}, "notes": ["Each mass is that of one parabolic band with as many electrons and the same conductivity or Seebeck coefficient.", "The values without an axis are for grains of all orientations side by side.", "While one sign of carrier conducts, the coefficient depends on how the relaxation time changes with energy, and not on its length. The second set of values has scattering in proportion to the density of states, which in doped crystals missed measurements by more, nearly always falling short, and sometimes had the wrong sign.", "Doping only moves the Fermi level in the static crystal's bands, which is crude at 10²¹ per cm³. Phonon drag and polarons are left out, and whether the crystal can be so doped or so heated isn't calculated.", "The remaining notes are on the crystal's structure and ground state.", "The gap in r²SCAN is typically 20 to 30% too narrow, by our tests."], "caution": "Some of these results are doubtful; see the notes after them.", "values": {"net_doping_per_cm3": [1e+18, 1e+19, 1e+20, 1e+21], "seebeck_coefficient_microvolt_per_K": {"300 K": [-792, -594, -395, -191], "600 K": [-813, -614, -416, -213], "900 K": [-848, -650, -451, -253]}, "seebeck_coefficient_with_scattering_by_density_of_states_microvolt_per_K": {"300 K": [-833, -635, -436, -242], "600 K": [-1016, -818, -620, -426], "900 K": [-1060, -861, -663, -462]}, "seebeck_coefficient_by_axis_microvolt_per_K": {"a": {"300 K": [-792, -593, -394, -190], "600 K": [-810, -611, -412, -209], "900 K": [-841, -643, -444, -245]}, "c": {"300 K": [-795, -597, -398, -197], "600 K": [-826, -627, -428, -227], "900 K": [-875, -676, -478, -282]}}, "conductivity_over_relaxation_time_1e18_per_ohm_m_s": {"300 K": [0.00089, 0.0089, 0.088, 0.81], "600 K": [0.00053, 0.0053, 0.052, 0.48], "900 K": [0.0004, 0.004, 0.039, 0.37]}, "conductivity_over_relaxation_time_by_axis_1e18_per_ohm_m_s": {"a": {"300 K": [0.0011, 0.011, 0.11, 1.0], "600 K": [0.00063, 0.0063, 0.063, 0.58], "900 K": [0.00047, 0.0047, 0.047, 0.44]}, "c": {"300 K": [0.00049, 0.0049, 0.049, 0.45], "600 K": [0.00031, 0.0031, 0.031, 0.29], "900 K": [0.00025, 0.0025, 0.025, 0.24]}}, "fermi_level_above_the_conduction_band_bottom_eV": {"300 K": [-0.2, -0.14, -0.08, -0.02], "600 K": [-0.44, -0.32, -0.2, -0.08], "900 K": [-0.68, -0.5, -0.32, -0.14]}, "conductivity_mass_in_electron_masses": {"300 K": [32, 32, 32, 35], "600 K": [54, 54, 54, 58], "900 K": [71, 71, 71, 76]}, "seebeck_mass_in_electron_masses": {"300 K": [10, 10, 10, 8.9], "600 K": [5.9, 5.9, 5.9, 5.4], "900 K": [5.2, 5.2, 5.2, 5.0]}, "highest_power_factor_over_relaxation_time_1e10_W_per_m_K2_s": {"300 K": 3.0, "600 K": 2.2, "900 K": 2.4}, "doping_at_that_power_factor_per_cm3": {"300 K": 9e+20, "600 K": 1e+21, "900 K": 1e+21}, "seebeck_coefficient_at_that_power_factor_microvolt_per_K": {"300 K": -198, "600 K": -213, "900 K": -253}, "gap_of_these_bands_eV": 6.89}, "structure": {"cell": {"a": 12.04, "c": 9.002}, "sites": [["Sr", "18f", 0.0401, 0.4727, 0.305], ["Sc", "3a", 0, 0, 0], ["Al", "3b", 0, 0, 0.5], ["B", "18f", 0.056, 0.1864, 0.2388], ["O", "18f", 0.0108, 0.2643, 0.1914], ["O", "18f", 0.0279, 0.8754, 0.1428], ["O", "18f", 0.0439, 0.1501, 0.3862]], "relaxed_in": "r²SCAN", "starting_structure": "a calculated one from the Materials Cloud three-dimensional crystals database, as copied in the data set Massive Atomic Diversity"}, "ground_state": {"method": "r²SCAN", "program": "dft", "energy_above_hull_meV_per_atom": 0, "magnetic_order": "none"}, "notes_on_the_results": {"notes": ["The electrons are so heavy that they may hop rather than move in bands, which the calculation assumes.", "HSE06's levels were calculated at every k-point. A rough fit to them, from r²SCAN's bands, served only to choose the first of those k-points.", "The bands have a gap of 6.89 eV, against a gap of 5.38 eV in r²SCAN with spin–orbit coupling.", "Within 0.3 eV of their bottom, the conduction bands have minima at the zone-boundary point k = (0.5, 0, 0.5) (one valley), at Γ (one valley, 0.02 eV higher), at Γ (one valley, 0.15 eV higher), at the zone-boundary point k = (0, 1, 0.5) (one valley, 0.19 eV higher) and further off at other points. Here k is in the reciprocal axes of the conventional cell. Valleys with a barrier of under 15 meV between them count as one. Where two bands cross, the interpolation can make the crossing look like a valley.", "The sums count the calculated bands' states within 1.2 eV of the band edges, with BoltzTraP2's limit on the Fermi function's argument (fd._FD_XMAX) set to 60. For the second set, our script finds the mean squared velocity at each energy in bins of 0.005 meV, on up to eight randomly shifted k-meshes.", "BoltzTraP2 interpolated the bands from 22 k-points that symmetry leaves distinct, and misses further points near the edges by about 3 meV. As a check, the sums were repeated with those further points in the interpolation, with other random shifts. That changes the given tables of Seebeck coefficients and conductivities by 9% or less, with a coefficient's size taken as at least 86 μV/K and at most 500.", "The highest power factor is sought among the dopings of 10¹⁷ to 10²¹ per cm³ that give the coefficient the carriers' own sign, and leave the Fermi level within 0.5 eV of the gap. At 600 and 900 K it is still rising at one of those limits."]}, "run_times": {"this_property": ["r²SCAN+SOC single point with band energies, 4 runs (32 atoms, 3×3×3 k-mesh): from 14 s (bands at 4 k-points) to 44 s (bands at 43 k-points) on 16 vCPUs (AMD EPYC), summing to 1.7 min.", "Gaussian-process model of a hybrid's correction to the bands, 3 runs: 2 s each on 4 vCPUs (AMD EPYC), summing to 6 s.", "HSE06+SOC single point with band energies, 4 runs (32 atoms, 3×3×3 k-mesh, light settings): from 3.8 min (bands at 3 k-points) to 4.0 min (bands at 6 k-points) on 16 vCPUs (AMD EPYC), summing to 16 min.", "HSE06+SOC single point with band energies, 3 runs (32 atoms, 3×3×3 k-mesh, light settings): from 9.5 min to 21 min (both of those: bands at 21 k-points) on 16 vCPUs (Intel Xeon), summing to 45 min.", "BoltzTraP2, band interpolation and Boltzmann transport, 2 runs (32 atoms, 24 bands): 42 s (22 irreducible k-points) and 43 s (62 irreducible k-points) on 4 vCPUs (Intel Xeon).", "BoltzTraP2, band interpolation and search for valleys (32 atoms, 24 bands, 22 irreducible k-points): 4 s on 4 vCPUs (Intel Xeon).", "Together these used 17 vCPU-hours."]}}